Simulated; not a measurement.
{"formula": "YPaN2Se", "space_group": "I4mm", "property": "electric field gradients and quadrupole couplings", "method": {"name": "r²SCAN", "program": "dft", "known_error": "In our tests on 74 crystals, 83 quadrupole couplings of various elements lay typically 10% from the measured ones, and within 25% four times in five, though small ones can be far off."}, "notes": ["The gradients are for atoms at rest. Vzz is the tensor's principal value of largest size. A coupling is the size of eQVzz/h, for the isotope's tabulated quadrupole moment Q (Stone, IAEA, INDC(NDS)-0833, 2021). The gradients are calculated with harder PAW data than usual, which can change the gradients at elements other than Pa by about a tenth.", "Spin–orbit coupling is left out, which can move the gradients at and beside Pa. In our tests it moved some heavy elements' by next to nothing, and Bi's in Bi₂Se₃ by over half.", "The remaining notes are on the crystal's structure and ground state.", "Few compounds of Pa have been made, so a missing competing phase is likelier than usual.", "The gap in r²SCAN is typically 20 to 30% too narrow, by our tests.", "With spin–orbit coupling a gap in r²SCAN is usually too narrow, so it needn't be nearer the real one than the gap without."], "structure": {"cell": {"a": 3.889, "c": 12.154}, "sites": [["Y", "2a", 0, 0, 0], ["Pa", "2a", 0, 0, 0.3203], ["N", "4b", 0, 0.5, 0.4003], ["Se", "2a", 0, 0, 0.6567]], "relaxed_in": "r²SCAN", "starting_structure": "a calculated one from the Alexandria database"}, "values": {"sites": {"Y": {"Vzz_1e21_V_per_m2": 6.41, "asymmetry": 0.0}, "Pa": {"Vzz_1e21_V_per_m2": 52.9, "asymmetry": 0.0, "Vzz_axis": "along c"}, "N": {"Vzz_1e21_V_per_m2": 1.23, "asymmetry": 0.61, "isotope": "14N", "quadrupole_coupling_size_MHz": 0.61, "highest_NQR_line_MHz": 0.551}, "Se": {"Vzz_1e21_V_per_m2": -3.28, "asymmetry": 0.0}}}, "ground_state": {"method": "r²SCAN", "program": "dft", "energy_above_hull_meV_per_atom": 0, "magnetic_order": "none"}, "run_times": {"this_property": ["r²SCAN single point with electric field gradients (5 atoms, 400 k-points, 800 eV cutoff): 39 s on 4 vCPUs (Intel Xeon)."]}}